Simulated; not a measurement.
{"formula": "VN", "space_group": "Fm-3m", "property": "barrier to an atom's migration", "of": {"atom": "N", "mechanism": "interstitial", "path": "the easiest"}, "method": {"name": "a search for hops in the learned potential PET-OMat, which gave no path to be calculated in r²SCAN", "program": "UPET 0.3.1 and ASE 3.30", "known_error": "For self-interstitials in our tests, plain r²SCAN was within 0.06 eV of the measured barrier in four pure metals, and 0.8 eV above it in platinum."}, "notes": ["Within one search, any second potential only recalculates the energies, with no atom moved, and its figures aren't given here.", "The remaining notes are on the crystal's structure and ground state.", "A real form can lie above another if it is made at high pressure or temperature. DFT can also misrank two forms, as r²SCAN puts rutile above anatase, and hcp Co above bcc.", "r²SCAN can give a metal moments that are too large, or that the real one lacks, and can choose the wrong order."], "caution": "Some of these results are doubtful; see the notes after them.", "structure": {"cell": {"a": 4.148}, "sites": [["V", "4a", 0, 0, 0], ["N", "4b", 0.5, 0.5, 0.5]], "relaxed_in": "r²SCAN", "starting_structure": "a measured one from the Crystallography Open Database"}, "values": {"barrier_eV": null}, "ground_state": {"method": "r²SCAN", "program": "dft", "energy_above_hull_meV_per_atom": 132, "magnetic_order": "antiferromagnetic"}, "notes_on_the_results": {"notes": ["No barrier is given, since the perfect crystal is unstable in the learned potential PET-OMat: relaxed from small random shifts, its atoms end up to 0.2 Å from their sites, and its energy falls by 19 meV per atom, which is too far for the search to follow hops between those sites. That rests on structures that the potential relaxed and DFT didn't.", "The remaining notes are on the crystal's structure and ground state.", "The crystal lies 132 meV per atom above another structure of this formula, one from the Materials Project in space group P-6m2.", "In its magnetic order, a distortion strains the crystal by up to 2.0%, which is averaged out in the structure that is given."]}, "run_times": {"this_property": ["The learned potential PET-OMat, relaxations and nudged elastic bands for an interstitial's hops, unfinished (65 atoms): 16 s on 16 vCPUs (AMD EPYC)."]}}